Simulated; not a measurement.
{"fragment": "Co(iPr-dad)2", "formula": "CoC16H32N4", "covered_by": "N(CH3)2*, 3 in the cell, or 1.9 a nm²", "abbreviations": {"iPr-dad": "1,4-diisopropyl-1,4-diazabutadiene, C8H16N2"}, "face": "CoSi(100)", "about": "Part of a network of reactions for the thermal atomic layer deposition of CoSi on itself. The slab was cut from the crystal at rev-vdW-DF2's lattice (a = 4.419 Å), and is 7.5 Å thick, with its lowest 50% of atoms held and Co and Si outermost. In rev-vdW-DF2 it had the lowest surface energy, by only 1 to 3%, of 29 endings of 6 low-index faces that aren't polar, each in its smallest cell, at chemical potentials midway between those of the film's equilibria with its two neighbouring solids. In rev-vdW-DF2's tests of this slab with Cl, CO and an adatom, a finer k-mesh than the energies' moved an energy of adsorption by up to 0.008 eV (0.5%), a wider cell (where the site was the same) by 0.005 eV (0.3%), and more held layers by 0.01 eV (0.7%), where the percentages are of those energies' mean size. The clean slab has no moment in rev-vdW-DF2, but r²SCAN+rVV10 has a magnetic state that is 20 meV an atom lower, which isn't used.", "method": "Plane-wave PAW DFT in our DFT code. rev-vdW-DF2 made the structures and vibrations, from starts that learned potentials proposed, and r²SCAN+rVV10, optB88-vdW and RPBE are single points on those structures. optB88-vdW is close kin to rev-vdW-DF2, so their agreement shows little. RPBE has no dispersion, so it binds large fragments too weakly, to the slab and to each other. A star marks what is adsorbed. Energies are electronic, with no zero-point energy unless they say so. PET-MAD ran with D3 dispersion. The slab is Co64Si64, with its lowest 64 atoms held, in a cell of 1.56 nm² by 32.5 Å, with a dipole correction. Its k-mesh is 2×2 shifted for structures and 2×2 shifted for energies, which are extrapolated from a Gaussian smearing of 0.2 eV. Each energy had a search for lower electronic states. rev-vdW-DF2's also tested for a magnet, and the other methods have spin only where it found one. In a bond or a structure the slab's atoms are marked (s) and the layer's (l), and z is from the slab's highest atom under the layer alone. Atoms count as bonded within 1.22 times the sum of their covalent radii plus 0.1 Å, and hollows of different stacking aren't told apart. Wavenumbers are with the slab held still, so by the reduced mass the stretch of a bond to one of its atoms is too low, by up to about half where that atom is much the lighter. The layer is held still too, so the stretch of a heavy atom's bond to one of its light atoms can be several times too low. The layer's copies are spectators, and whatever the equation names is added to them. Every structure has that same count, which stay whole on the slab but are arranged anew, and its energy is taken against the layer alone, as its own search arranged it, which needn't be the lowest way. What is added can squeeze the spectators into the rest of a small cell, which can cost more than on a wide face at this coverage. Only a metal atom that is added, bare or in a complex, may bond to spectators, and not if one of its ligands is their like. Any other bond to one counts as another species, and so as another step. Whether such a layer would form, or last at a process's temperature, isn't tested here.", "the_layer_alone_in_rev-vdW-DF2": {"copies_by_their_bonds": {"N to 1 Co and 1 Si": 3}}, "known_errors": ["Against 9 binding energies of H, O and small molecules on Ru, Rh and Ir, derived from measurements, the mean absolute error was 0.33 eV (29% of the mean size) in rev-vdW-DF2, 0.49 (43%) in r²SCAN+rVV10, 0.33 (29%) in optB88-vdW and 0.29 (25%) in RPBE. In rev-vdW-DF2, all of them were too strong. RPBE's error is mostly that of NH₃ and two alkanes, which it binds too weakly or not at all. In rev-vdW-DF2, 7 differences between them of over 0.2 eV (0.61 on average) were 25% off, and 100% had the right sign. So rev-vdW-DF2 missed our pass mark (0.2 eV and 25%, with differences under 50% off and 85% right in sign). Trends between faces are barely tested. No measured case had a halogen, a precursor or a large ligand, or was on Mo or a compound.", "In all 26 whole reactions that were checked against tabulated enthalpies (of metal halides, carbonyls and RuO₄), all four methods put the way from the gaseous precursor to the film too far uphill, by a mean 1.6 to 1.9 eV a molecule (47% to 57% of the mean size). Their spread doesn't show this error, and how it's shared among the steps is unknown.", "That check is of clean faces. Among spectators only two values were checked, water's binding among O on Ru and CO's barrier to burning among O on Rh (with 0.44 of a layer, against the measured 0.5), and the mean absolute error was 0.18 eV (20% of the mean size) in rev-vdW-DF2, 0.33 (37%) in r²SCAN+rVV10, 0.18 (21%) in optB88-vdW and 0.27 (30%) in RPBE. These are too few for a pass.", "A lower arrangement may exist. A fragment that is no step's reactant has seldom had such a start.", "Of 161 random states and tops on covered faces, a search twice as long from another seed found one lower by over 0.1 eV for 29 (18%), by 1.12 eV at most, and only a higher one for 25. It found one for 1 of the 2 that had none.", "In 14 random cases with no spin in the narrower cells, VASP's r²SCAN+rVV10 gave the saddles' heights over their two ends within 0.008 eV of this program's on average (1.0% of their mean size), and 0.04 eV at worst."], "search": "The learned potential PET-MAD relaxed 56 starts, and then 32 changes to the lowest. The starts brought the free molecule down onto the layer or into a hole in it, or took its poses from the clean face, so a lower form may lie behind a barrier. Another learned potential relaxed the lowest again. DFT relaxed 5 of the proposed structures.", "reaction": "Co(iPr-dad)2(g) → Co(iPr-dad)2*", "its_energy_eV": {"covered": {"rev-vdW-DF2": -1.35, "r²SCAN+rVV10": -1.4, "optB88-vdW": -1.59, "RPBE": 2.31, "range": "3.90 eV, 235% of their mean size (0.24 eV without RPBE)", "signs": "differ, but only by RPBE's"}, "clean": {"rev-vdW-DF2": -2.17, "r²SCAN+rVV10": -2.12, "optB88-vdW": -2.29, "RPBE": 0.75}}, "rise_from_the_clean_face_eV": {"rev-vdW-DF2": 0.82, "r²SCAN+rVV10": 0.72, "optB88-vdW": 0.7, "RPBE": 1.56, "range": "0.86 eV, 91% of their mean size (0.12 eV without RPBE)", "signs": "agree"}, "in_rev-vdW-DF2": {"bonded": "H to 1 Co; N to 1 Si; C to 1 Co", "bonded_on_the_clean_face": "H to 1 Co; N to 1 Si; C to 1 Co", "bonds_to_the_slab_Å": {"H30–Co(s)": [1.81], "N38–Si(s)": [2.1], "C39–Co(s)": [2.02]}, "own_bonds_Å": {"C2–C6": 1.53, "C6–C8": 1.52, "Co1–N12": 1.87, "C6–N12": 1.47, "N12–C13": 1.34, "C13–C15": 1.39, "Co1–N17": 1.85, "C15–N17": 1.35, "N17–C18": 1.48, "C18–C20": 1.53, "C18–C24": 1.53, "C28–C32": 1.52, "C32–C34": 1.53, "Co1–N38": 1.97, "C32–N38": 1.5, "N38–C39": 1.49, "C39–C41": 1.44, "Co1–N43": 1.88, "C41–N43": 1.31, "N43–C44": 1.47, "C44–C46": 1.53, "C44–C50": 1.52}, "bader_charge_e": -0.38, "bader_charges_e": {"Co1": 0.93, "C2": -0.01, "C6": 0.35, "C8": 0.01, "N12": -1.07, "C13": 0.45, "C15": 0.42, "N17": -1.02, "C18": 0.34, "C20": 0.03, "C24": 0.02, "C28": -0.0, "C32": 0.31, "C34": 0.01, "N38": -1.12, "C39": 0.1, "C41": 0.55, "N43": -1.13, "C44": 0.35, "C46": 0.02, "C50": 0.01}, "work_function_eV": {"the_layer_alone": 3.86, "with_it": 3.21}, "moment_of_the_cell_μB": 0.13, "wavenumbers_cm-1": "48 58 63 72 79 85 90 96 104 128 131 140 143 151 160 183 189 195 199 215 226 241 249 255 262 274 282 300 315 322 331 347 354 363 378 393 411 415 419 439 444 467 475 495 522 531 545 548 590 607 618 668 690 712 722 805 816 830 831 852 857 883 891 897 901 921 922 927 935 939 945 956 987 1006 1058 1064 1084 1095 1100 1104 1109 1111 1123 1135 1150 1152 1158 1163 1210 1252 1263 1268 1279 1280 1285 1288 1302 1305 1307 1318 1332 1344 1345 1349 1349 1358 1364 1370 1375 1384 1397 1408 1410 1429 1431 1435 1438 1440 1444 1448 1449 1452 1457 1459 1470 1482 1537 2547 2625 2737 2826 2870 2926 2933 2938 2941 2941 2945 2949 2965 2973 2987 2988 2994 2996 2997 3002 3003 3004 3015 3020 3022 3024 3027 3027 3046 3048 3085 3105", "to_the_nearest_spectators_Å": ["H40–H(l) 1.84", "H11–H(l) 2.12", "H51–H(l) 2.33"], "structure_Å": "Co1 0.00 0.00 3.59; C2 -2.81 0.01 2.52; H3 -3.63 0.20 1.77; H4 -1.88 -0.28 1.99; H5 -3.14 -0.82 3.15; C6 -2.61 1.29 3.33; H7 -2.43 2.11 2.62; C8 -3.87 1.60 4.14; H9 -4.07 0.78 4.85; H10 -4.71 1.68 3.44; H11 -3.80 2.54 4.71; N12 -1.41 1.09 4.15; C13 -1.40 1.40 5.45; H14 -2.17 2.01 5.93; C15 -0.37 0.78 6.15; H16 -0.12 0.99 7.19; N17 0.31 -0.13 5.41; C18 1.44 -0.82 6.09; H19 1.92 -1.44 5.33; C20 0.90 -1.73 7.20; H21 1.71 -2.37 7.59; H22 0.10 -2.38 6.82; H23 0.49 -1.15 8.04; C24 2.51 0.13 6.64; H25 2.10 0.80 7.42; H26 3.32 -0.45 7.09; H27 2.93 0.76 5.84; C28 0.21 3.25 2.43; H29 0.55 4.28 2.26; H30 -0.56 2.97 1.64; H31 -0.38 3.21 3.36; C32 1.39 2.29 2.47; H33 2.10 2.61 1.68; C34 2.10 2.43 3.82; H35 1.41 2.26 4.66; H36 2.52 3.44 3.90; H37 2.93 1.72 3.90; N38 0.99 0.89 2.13; C39 2.22 0.08 1.87; H40 3.15 0.61 2.10; C41 2.12 -1.22 2.48; H42 2.92 -1.95 2.35; N43 1.02 -1.50 3.14; C44 0.69 -2.86 3.61; H45 0.44 -2.74 4.68; C46 -0.59 -3.33 2.93; H47 -1.40 -2.59 3.04; H48 -0.92 -4.30 3.34; H49 -0.40 -3.48 1.84; C50 1.81 -3.87 3.47; H51 2.72 -3.56 4.01; H52 2.08 -4.04 2.41; H53 1.49 -4.84 3.88; Co(s) -0.47 3.08 -0.16; Si(s) 0.54 0.95 0.08; Co(s) 2.66 -0.11 -0.09; H(l) 4.44 1.92 2.13; H(l) -3.91 3.98 3.15; H(l) 4.68 -4.24 2.95"}, "doubts": ["Some of these results are doubtful; see the notes after them."], "notes_on_the_results": {"doubts": ["Co(iPr-dad)2* has a moment, but r²SCAN+rVV10 would make the whole slab a magnet. So that method ran without spin, and its energy includes rev-vdW-DF2's change with spin, of -0.00 eV.", "Co(iPr-dad)2* on the clean face has a moment, but r²SCAN+rVV10 would make the whole slab a magnet. So that method ran without spin, and its energy includes rev-vdW-DF2's change with spin, of -0.00 eV."]}, "run_times": ["a search for a fragment's layers with the learned potential PET-MAD (218 atoms): 4,322 s on 16 vCPUs (AMD EPYC).", "anneals by molecular dynamics, and relaxations with a learned potential, and not DFT (155 atoms): 152 s on one shared H100.", "relaxations with a learned potential, and not DFT, 2 runs (155 to 208 atoms): 2 to 3 s each on one shared H100.", "rev-vdW-DF2 relaxation of a slab in our DFT code, 9 runs (155 to 208 atoms): 163 to 3,070 s each on 16 vCPUs (AMD EPYC, Intel Xeon).", "rev-vdW-DF2 single point on a slab in our DFT code, with a search for lower electronic states, 6 runs (155 to 208 atoms): 73 to 13,318 s each on 16 vCPUs (AMD EPYC, Intel Xeon).", "a search for a fragment's poses with the learned potential PET-MAD (181 atoms): 3,180 s on 16 vCPUs (Intel Xeon).", "a search for a fragment's poses among spectators with the learned potential PET-MAD (208 atoms): 1,412 s on 16 vCPUs (Intel Xeon).", "r²SCAN+rVV10 single point on a slab in our DFT code, with a search for lower electronic states, 2 runs (155 to 208 atoms): 275 to 551 s each on 16 vCPUs (AMD EPYC).", "optB88-vdW single point on a slab in our DFT code, with a search for lower electronic states, 2 runs (155 to 208 atoms): 70 to 1,304 s each on 16 vCPUs (AMD EPYC).", "RPBE single point on a slab in our DFT code, with a search for lower electronic states, 2 runs (155 to 208 atoms): 60 to 840 s each on 16 vCPUs (AMD EPYC).", "rev-vdW-DF2 force constants of an adsorbate by finite differences in our DFT code, 9 runs (208 atoms): 2,481 to 8,756 s each on 16 vCPUs (AMD EPYC, Intel Xeon)."]}